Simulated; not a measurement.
{"formula": "ScHfRhIr", "space_group": "F-43m", "property": "relaxed structure and formation energy", "method": {"name": "r²SCAN", "program": "dft", "known_error": "On alloys and other crystals with few anions or none in our tests, it missed measured formation enthalpies by 0.05 eV per atom and volumes by 1.5% on average. Its competing phases and elements may have used any of our builds. Put on one zero, their energies agreed within 0.13 meV per atom in nine of ten, but about one magnetic run in fifty ended in another state."}, "notes": ["A learned potential took the relaxation's first steps, and DFT finished it. No distortion of lower symmetry was looked for, except any that an order of spins or orbitals brings, so the crystal may be unstable against one.", "The values with spin–orbit coupling rest on a further run, with no atom moved. All the others leave it out.", "The hull is built from a list of measured and predicted phases of these elements, in the same method. Most of those were relaxed by a learned potential and then loosely by DFT, which in a few left the potential's cell as it was.", "In our tests the cohesive energies of 22 transition metals missed by 0.4 eV per atom on average, and a compound carries its elements' errors in proportion.", "The states at the Fermi level are averaged over about 0.1 eV.", "The formation energy is relative to hcp Sc (ferromagnetic in r²SCAN, unlike the real metal; the moments lower that metal by about 40 meV per Sc atom), hcp Hf, fcc Rh and fcc Ir.", "Our list of phases has no other structure of this formula, so none was compared."], "values": {"formation_energy_eV_per_atom": -1.052, "energy_above_hull_meV_per_atom": 18, "cohesive_energy_eV_per_atom": 6.79, "band_gap_eV": 0.0, "states_at_fermi_level_per_eV_per_atom": 0.61, "unenhanced_sommerfeld_coefficient_mJ_per_K2_per_mol_of_atoms": 1.44, "density_g_per_cm3": 12.69, "volume_Å3_per_atom": 16.97, "magnetic_order": "none", "formation_energy_with_spin_orbit_eV_per_atom": -1.05, "band_gap_with_spin_orbit_eV": 0.0, "states_at_fermi_level_with_spin_orbit_per_eV_per_atom": 0.62, "dimensions_of_bonding": 3, "is_polar": false, "nearest_neighbours_Å": {"Hf–Rh": 2.8, "Sc–Ir": 2.8, "Sc–Rh": 2.8}, "neighbours": {"Sc": "4 Ir at 2.80 Å, 4 Rh at 2.80 Å and 6 Hf at 3.24 Å", "Hf": "4 Rh at 2.80 Å, 4 Ir at 2.80 Å and 6 Sc at 3.24 Å", "Rh": "4 Sc at 2.80 Å, 4 Hf at 2.80 Å and 6 Ir at 3.24 Å", "Ir": "4 Sc at 2.80 Å, 4 Hf at 2.80 Å and 6 Rh at 3.24 Å"}, "lowest_mixture_of_other_formulas": [{"formula": "Hf2RhIr", "space_group": "Cmcm", "share_of_atoms": 0.5, "formation_energy_eV_per_atom": -1.027, "structure_is_from": "OQMD"}, {"formula": "Sc2RhIr", "space_group": "Fm-3m", "share_of_atoms": 0.5, "formation_energy_eV_per_atom": -1.112, "structure_is_from": "the Materials Project"}], "energy_above_that_mixture_meV_per_atom": 18}, "structure": {"cell": {"a": 6.475}, "sites": [["Sc", "4a", 0, 0, 0], ["Hf", "4b", 0.5, 0.5, 0.5], ["Rh", "4c", 0.25, 0.25, 0.25], ["Ir", "4d", 0.75, 0.75, 0.75]], "relaxed_in": "r²SCAN", "before_relaxation": {"source": "a calculated one from the Alexandria database", "space_group": "F-43m", "cell": {"a": 6.511}, "sites": [["Sc", "4a", 0, 0, 0], ["Hf", "4b", 0.5, 0.5, 0.5], ["Rh", "4c", 0.25, 0.25, 0.25], ["Ir", "4d", 0.75, 0.75, 0.75]]}}, "notes_on_the_results": {"notes": ["No lower state came from starting with parallel or opposed spins."]}, "run_times": {"relaxation_and_ground_state": ["The learned potential PET-MAD, first guess at the structure, which DFT may not use (4 atoms): 11 s on 4 vCPUs (AMD EPYC).", "r²SCAN single point, 7 runs: from 5 s (4 atoms, 8×8×8 k-mesh, light settings) to 21 s (8 atoms, 256 k-points, spin-polarised, light settings) on 4 vCPUs (AMD EPYC), summing to 69 s.", "r²SCAN relaxation, 2 runs (4 atoms): 10 s (8×8×8 k-mesh, 5 steps) and 18 s (15×15×15 k-mesh, 4 steps) on 4 vCPUs (AMD EPYC).", "r²SCAN single point with band energies (4 atoms, 9×9×9 k-mesh, bands at 108 k-points): 11 s on 4 vCPUs (AMD EPYC).", "r²SCAN single point with density of states (4 atoms, 2,000 k-points): 10 s on 4 vCPUs (AMD EPYC).", "r²SCAN+SOC single point with density of states (4 atoms, 2,000 k-points): 13 s on 16 vCPUs (AMD EPYC).", "Together these used 12 vCPU-minutes."]}}